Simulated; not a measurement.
{"formula": "Ba2InGa", "space_group": "Amm2", "property": "relaxed structure and formation energy", "method": {"name": "r²SCAN", "program": "dft", "known_error": "On alloys and other crystals with few anions or none in our tests, it missed measured formation enthalpies by 0.05 eV per atom and volumes by 1.5% on average. Its competing phases and elements may have used any of our builds. Put on one zero, their energies agreed within 0.13 meV per atom in nine of ten, but about one magnetic run in fifty ended in another state."}, "notes": ["The hull is built from a list of measured and predicted phases of these elements, in the same method. Most of those were relaxed by a learned potential and then loosely by DFT, which in a few left the potential's cell as it was.", "The states at the Fermi level are averaged over about 0.1 eV.", "A label such as Ba1 counts that element's sites, in the structure's order.", "The formation energy is relative to bcc Ba, tetragonal In and α-Ga.", "Our list of phases has no other structure of this formula, so none was compared."], "caution": "Some of these results are doubtful; see the notes after them.", "values": {"formation_energy_eV_per_atom": -0.461, "energy_above_hull_meV_per_atom": 72, "cohesive_energy_eV_per_atom": 2.79, "band_gap_eV": 0.0, "states_at_fermi_level_per_eV_per_atom": 0.81, "unenhanced_sommerfeld_coefficient_mJ_per_K2_per_mol_of_atoms": 1.91, "density_g_per_cm3": 5.06, "volume_Å3_per_atom": 37.69, "magnetic_order": "none", "dimensions_of_bonding": 3, "is_polar": true, "nearest_neighbours_Å": {"Ga–Ga": 2.58, "In–Ga": 2.72, "Ba–Ga": 3.43, "Ba–In": 3.6}, "neighbours": {"Ba1": "4 Ga at 3.43 Å, 2 In at 3.90 Å and 5 Ba (2 at 4.06, 1 at 4.11 and 2 at 4.41 Å)", "Ba2": "4 In at 3.65 Å, 4 Ga at 3.76 Å and 7 Ba at 4.06 to 4.53 Å", "Ba3": "4 Ga at 3.77 Å, 4 In at 3.78 Å and 7 Ba at 3.96 to 4.53 Å", "Ba4": "4 In at 3.60 Å, 2 Ga at 3.87 Å and 5 Ba (2 at 3.96, 1 at 4.23 and 2 at 4.47 Å)", "In": "1 Ga at 2.72 Å, 1 In at 2.91 Å (Ga–In–In 117°) and 7 Ba at 3.60 to 3.90 Å", "Ga": "1 Ga at 2.58 Å, 1 In at 2.72 Å (Ga–Ga–In 117°) and 7 Ba at 3.43 to 3.87 Å"}, "lowest_mixture_of_other_formulas": [{"formula": "BaIn", "space_group": "Cmcm", "share_of_atoms": 0.5, "formation_energy_eV_per_atom": -0.579, "structure_is_from": "the Materials Project"}, {"formula": "Ba8Ga7", "space_group": "P2_13", "share_of_atoms": 0.288, "formation_energy_eV_per_atom": -0.468, "structure_is_from": "the Materials Project"}, {"formula": "Ba5Ga6", "space_group": "P6_3/mcm", "share_of_atoms": 0.211, "formation_energy_eV_per_atom": -0.515, "structure_is_from": "the Materials Project"}], "energy_above_that_mixture_meV_per_atom": 72}, "structure": {"cell": {"a": 7.941, "b": 5.289, "c": 14.359}, "sites": [["Ba", "2a", 0, 0, 0], ["Ba", "2a", 0, 0, 0.2859], ["Ba", "2b", 0.5, 0, 0.1341], ["Ba", "2b", 0.5, 0, 0.4288], ["In", "4c", 0.317, 0, 0.7925], ["Ga", "4c", 0.1625, 0, 0.6231]], "relaxed_in": "r²SCAN", "before_relaxation": {"source": "a calculated one from the Alexandria database", "space_group": "Amm2", "cell": {"a": 7.974, "b": 5.314, "c": 14.511}, "sites": [["Ba", "2a", 0, 0, 0], ["Ba", "2a", 0, 0, 0.2846], ["Ba", "2b", 0.5, 0, 0.1371], ["Ba", "2b", 0.5, 0, 0.4296], ["In", "4c", 0.3143, 0, 0.7946], ["Ga", "4c", 0.1655, 0, 0.6217]]}}, "notes_on_the_results": {"notes": ["DFT reaches this structure both by itself and after a learned potential has taken the relaxation's first steps. No distortion of lower symmetry was looked for, except any that an order of spins or orbitals brings, so the crystal may be unstable against one.", "In a separate calculation of its elastic constants at 0 K, a strain lowered the structure's energy, so it came out mechanically unstable. These values are for it undistorted.", "No lower state came from starting with parallel or opposed spins."]}, "run_times": {"relaxation_and_ground_state": ["The learned potential PET-MAD, first guess at the structure, which DFT may not use (8 atoms): 11 s on 4 vCPUs (AMD EPYC).", "r²SCAN single point, 12 runs (8 atoms): from 15 s (120 k-points, light settings) to 55 s (45 k-points, spin-polarised) on 4 vCPUs (AMD EPYC), summing to 6.7 min.", "r²SCAN relaxation, 2 runs (8 atoms): 24 s (144 k-points, 9 steps) and 30 s (320 k-points, 7 steps) on 16 vCPUs (AMD EPYC).", "r²SCAN relaxation (8 atoms, 48 k-points, 4 steps): 20 s on 4 vCPUs (AMD EPYC).", "r²SCAN single point with band energies (8 atoms, 160 k-points, bands at 134 k-points): 19 s on 16 vCPUs (AMD EPYC).", "Together these used 48 vCPU-minutes."]}}